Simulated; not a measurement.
{"subject": "AlP with Mg on 3.12% of the Al sites (7.6×10²⁰ cm⁻³)", "series": ["Dopants on 3.12% of the Al sites of AlP (7.6×10²⁰ cm⁻³)", "Mg on Al in AlP"], "host": {"name": "AlP", "space_group": "F-43m", "conventional_vectors_ang": {"a": [5.478, 0.0, 0.0], "b": [0.0, 5.478, 0.0], "c": [0.0, 0.0, 5.478]}, "about": "Its lattice was relaxed beforehand in our DFT code, with r²SCAN.", "conduction_edge_at": "X", "valence_edge_at": "Γ"}, "cell": {"about": "One neutral dopant in a periodic cell with the undoped lattice, so the dopants form an ordered array, all of them substitutional, with no pairs, clusters or compensating defects. It doesn't show whether so much can be dissolved, or how much of it would be active in a real sample. In particular, one neutral dopant can't form a negative DX centre by taking another's electron.", "formula": "Al31P32Mg", "nearest_dopants_apart_ang": 11.0, "vectors_ang": [[10.957, 0.0, 0.0], [0.0, 10.957, 0.0], [0.0, 0.0, 10.957]]}, "structure": {"method": "r²SCAN in VASP 6.6.1 (our patched build), on a k-mesh of 3×3×3, through Γ, with our own optimiser. PBEsol first relaxed 6 starts with no symmetry in a cell of 64 atoms: the dopant on its site, with its neighbours moved out or in, with a bond broken in either of two ways, and shaken. r²SCAN then relaxed the lowest few there, each with the symmetry that it nearly had, and the best once more with no symmetry and a bond stretched. A form with less symmetry is taken only if it's lower by about 0.03 eV. In r²SCAN, a dopant whose valence differs from the replaced atom's began with a moment, and unless one is given lost it, or was lower without it. A hybrid's own relaxation, which wasn't run, might trap a carrier that this leaves free.", "site": "Al site, beside 4 P", "point_group": "-43m", "keeps_the_site's_symmetry": true, "dopant's_move_ang": 0.0, "bonds_ang": ["P 2.486", "P 2.486", "P 2.486", "P 2.486"], "the_replaced_atom's_bonds_ang": ["P 2.372", "P 2.372", "P 2.372", "P 2.372"], "atoms_near_the_dopant_ang": ["Mg 0.000 0.000 0.000", "P 1.435 1.435 1.435", "P 1.435 -1.435 -1.435", "P -1.435 1.435 -1.435", "P -1.435 -1.435 1.435", "Al 0.014 2.747 2.747", "Al -0.014 2.747 -2.747", "Al -0.014 -2.747 2.747", "Al 0.014 -2.747 -2.747", "Al 2.747 0.014 2.747", "Al 2.747 -0.014 -2.747", "Al 2.747 2.747 0.014", "Al 2.747 -2.747 -0.014", "Al -2.747 -0.014 2.747", "Al -2.747 0.014 -2.747", "Al -2.747 2.747 -0.014", "Al -2.747 -2.747 0.014"]}, "lattice_strain": {"method": "r²SCAN in VASP 6.6.1 (our patched build): the doped cell's stress, less the undoped cell's and corrected for the plane waves' cutoff and the forces left on its atoms, over the host's stiffness. This is the strain that would free the cell, to first order, averaged over the dopant's orientations. It includes the free carriers' own effect. The bands below are at the undoped lattice, and the gap's further change is the undoped host's under this strain, in r²SCAN.", "known_error": "Against measured lattices, for 17 dopants in Si, Ge, diamond, GaAs, GaSb and two oxides, the median error in the strain over the dopants' density was 0.25 Å³, or 9%, with every sign right, which passed our check. In those oxides, Nb's in SrTiO₃ was 1% too large, and Sn's in In₂O₃ 37% too small. It has no layered host.", "mean_linear_strain_percent": 0.181, "linear_strain_over_the_dopants'_density_ang3": 2.37, "gap's_further_change_eV": 0.01}, "bands": {"method": "Each method is a self-consistent run in VASP 6.6.1 (our patched build) on the structure above, with a Gaussian smearing of 0.08 eV and no spin–orbit coupling. Our own script unfolds its orbitals by projecting them on the host's Bloch states. A doped cell's band edge is where most of the weight of the host's edge state has gone, so the dopant's own states may lie in the gap beyond it. Where the dopant splits degenerate states, an edge or valley is the mean of those that fold onto one k-point of the cell. Changes are from the same cell with no dopant, and an edge's own shift is against the mean potential at the cores of the host's atoms beyond the dopant's neighbours. A share on an atom is that of the weight within all the atoms' spheres. Carriers count as free where over half of their orbital (or 35%, if that gives a whole number of them) lies on the host's few states nearest the edge, or nearly all on its nearest dozen, and the edge itself holds some. Two filled orbitals that share one such state evenly count as one. The plane waves reach 330 eV, with the PAW files Al_GW, Mg_GW and P_GW. The undoped host's Fermi surface for that many carriers comes from fine k-meshes of its primitive cell, in the same method, at 0 K, and gives the rigid bands' values. The unfolded band's shift and slope at 4 pairs of k-points then give the values with the dopant, and those with the same carriers in a uniform background in its place. Those points lie away from the array's Bragg planes, on HSE06's surface for the nearest of 0.5, 1, 2 or 3 carriers in the cell. An ordered array also slows an orbital just by mixing in the host's states that it folds nearby, as a random alloy wouldn't. So the slope is divided by that which the same mixture of up to 14 of the nearest would have in the rigid bands. The Fermi level and the edges keep the array's repulsion between those states, except among nearly level ones, whose mean is taken. The optical mass is ne²/ε₀ωp², with ωp unscreened, so a measured plasma edge lies lower by about √ε∞. It has no enhancement by phonons. None of these functionals has the carriers' dynamical screening, which narrows a real doped crystal's gap, and only the hybrid has part of their exchange. The array folds host states near the valence edge onto each other, and the dopant's self-consistent potential mixes them. The scattering potential is the root-mean-square matrix element between those that first become nearly level, about 0.15 eV from the edge and 0.57 Å⁻¹ apart, times the cell's volume. Where a second band is nearly level at the same wavevector, the mean includes the element with it too, which may be zero by symmetry. In the Born approximation the rate of scattering between them goes as its square. It isn't a mobility, and says nothing of scattering between other states. It's left out where the dopant mixes them strongly with further levels.", "known_error": "The masses missed our check against measured plasma energies: for 10 pairs of host and dopant, HSE06's median error was 32%, and the meta-GGAs' 19 to 34%. In HSE06, Mo in In₂O₃ got no mass, and counts as a miss. P in Ge was within 1%, Sn in In₂O₃ about 10% too light, C in GaAs 45% too heavy, and Nb in SrTiO₃ 65% too light. Two labs' masses for Al in ZnO themselves differ by a factor of 1.8. The rise of the absorption edge, or of the Fermi level over the valence edge, missed our check: for 10 donors in oxides and GaN, HSE06's was always above the measured one, by a median of 0.24 eV, or 82%, and the meta-GGAs' by 0.23 to 0.29 eV. It had the right order in 39 of the 41 pairs of one lab's samples that differ by over 0.05 eV. The gap's narrowing by carriers missed our check: for Si in β-Ga₂O₃ and Zn in GaAs, HSE06 gave only about 12% of that inferred from measurements, and the meta-GGAs about 5%. In our tests on F in ZnO and Al in Si, a cutoff of 620 eV with finer grids moved the meta-GGAs' change of gap, Fermi level and mass by at most 1%. For Al in 54 atoms of Si, a finer k-mesh moved HSE06's by 3%, 1% and under 1%. The array's shape matters. For 147 dopants in two shapes of cell, scaled to one concentration, r²SCAN's change of gap differed by a median of 0.012 eV (28% of it), and for one in ten by over 0.04 eV, or more than its own size. Between two shapes of cell, for 120 donors and acceptors in r²SCAN, the dopant's effect on the Fermi level differed by a median of 0.006 eV (2% of its depth), and for one in ten by over 0.04 eV (9%). Its effect on the mass differed by under 4% of the mass for nine in ten.", "HSE06, a screened hybrid": {"k_mesh": "2×2×2, shifted off Γ", "spin": "It was run without spin.", "outcome": "Each dopant gives 1 free hole to the host's valence band, or 7.6×10²⁰ cm⁻³.", "undoped_gap_eV": 2.285, "gap_change_eV": -0.057, "conduction_edge": {"shift_eV": 0.049, "weight_kept_percent": 99, "on_the_dopant_percent": 0.5}, "valence_edge": {"shift_eV": 0.107, "weight_kept_percent": 91, "on_the_dopant_percent": 0.9, "split_between": [{"shift_eV": -0.435, "weight_percent": 8}, {"shift_eV": 0.107, "weight_percent": 91}]}, "free_holes": {"with_the_dopant": {"fermi_level_below_the_valence_edge_eV": 0.116, "fermi_level_below_the_conduction_edge_eV": 2.344, "optical_mass_in_electron_masses": 0.642, "unscreened_plasma_energy_eV": 1.28}, "undoped_in_a_uniform_background": {"gap_change_eV": 0.005, "fermi_level_below_the_valence_edge_eV": 0.139, "optical_mass_in_electron_masses": 0.603, "unscreened_plasma_energy_eV": 1.32}, "undoped_with_rigid_bands": {"fermi_level_below_the_valence_edge_eV": 0.134, "optical_mass_in_electron_masses": 0.606, "unscreened_plasma_energy_eV": 1.32, "states_at_the_fermi_level_per_eV_cm3": 8.2e+21}}, "band_at_the_fermi_surface": {"slope_over_the_undoped_band's": 0.94, "at_each_pair_of_k_points": [0.95, 0.96, 0.94, 0.94], "with_only_the_seven_nearest_put_down_to_the_array": 0.87, "with_the_array's_own_slowing": 0.83, "weight_kept_percent": 80, "on_the_dopant_percent": 1.3, "mostly_in_its_shell": "p", "on_the_replaced_atom_when_undoped_percent": 0.5}, "scattering_potential_for_holes_eV_ang3": 64.0}, "r²SCAN, a meta-GGA": {"k_mesh": "6×6×6, shifted off Γ", "spin": "It was started with a moment, and lost it.", "outcome": "Each dopant gives 1 free hole to the host's valence band, or 7.6×10²⁰ cm⁻³.", "undoped_gap_eV": 1.933, "gap_change_eV": -0.034, "conduction_edge": {"shift_eV": 0.051, "weight_kept_percent": 99, "on_the_dopant_percent": 0.5}, "valence_edge": {"shift_eV": 0.086, "weight_kept_percent": 90, "on_the_dopant_percent": 0.9, "split_between": [{"shift_eV": -0.404, "weight_percent": 9}, {"shift_eV": 0.086, "weight_percent": 90}]}, "free_holes": {"with_the_dopant": {"fermi_level_below_the_valence_edge_eV": 0.107, "fermi_level_below_the_conduction_edge_eV": 2.006, "optical_mass_in_electron_masses": 0.68, "unscreened_plasma_energy_eV": 1.24}, "undoped_in_a_uniform_background": {"gap_change_eV": 0.027, "fermi_level_below_the_valence_edge_eV": 0.129, "optical_mass_in_electron_masses": 0.635, "unscreened_plasma_energy_eV": 1.29}, "undoped_with_rigid_bands": {"fermi_level_below_the_valence_edge_eV": 0.129, "optical_mass_in_electron_masses": 0.632, "unscreened_plasma_energy_eV": 1.29, "states_at_the_fermi_level_per_eV_cm3": 8.5e+21}, "rigid_bands'_change_with_spin_orbit_coupling": {"fermi_level's_depth_eV": 0.019, "optical_mass_percent": 5}}, "band_at_the_fermi_surface": {"slope_over_the_undoped_band's": 0.93, "at_each_pair_of_k_points": [0.93, 0.94, 0.92, 0.92], "with_only_the_seven_nearest_put_down_to_the_array": 0.86, "with_the_array's_own_slowing": 0.82, "weight_kept_percent": 79, "on_the_dopant_percent": 1.3, "mostly_in_its_shell": "p", "on_the_replaced_atom_when_undoped_percent": 0.5}, "scattering_potential_for_holes_eV_ang3": 59.0}, "TASK, a meta-GGA made for band gaps": {"k_mesh": "6×6×6, shifted off Γ", "spin": "It was started with a moment, and lost it.", "outcome": "Each dopant gives 1 free hole to the host's valence band, or 7.6×10²⁰ cm⁻³.", "undoped_gap_eV": 2.491, "gap_change_eV": -0.034, "conduction_edge": {"shift_eV": 0.053, "weight_kept_percent": 99, "on_the_dopant_percent": 0.4}, "valence_edge": {"shift_eV": 0.088, "weight_kept_percent": 91, "on_the_dopant_percent": 0.8, "split_between": [{"shift_eV": -0.423, "weight_percent": 9}, {"shift_eV": 0.088, "weight_percent": 91}]}, "free_holes": {"with_the_dopant": {"fermi_level_below_the_valence_edge_eV": 0.109, "fermi_level_below_the_conduction_edge_eV": 2.566, "optical_mass_in_electron_masses": 0.672, "unscreened_plasma_energy_eV": 1.25}, "undoped_in_a_uniform_background": {"gap_change_eV": 0.03, "fermi_level_below_the_valence_edge_eV": 0.132, "optical_mass_in_electron_masses": 0.623, "unscreened_plasma_energy_eV": 1.3}, "undoped_with_rigid_bands": {"fermi_level_below_the_valence_edge_eV": 0.132, "optical_mass_in_electron_masses": 0.621, "unscreened_plasma_energy_eV": 1.3, "states_at_the_fermi_level_per_eV_cm3": 8.3e+21}}, "band_at_the_fermi_surface": {"slope_over_the_undoped_band's": 0.92, "at_each_pair_of_k_points": [0.93, 0.93, 0.92, 0.92], "with_only_the_seven_nearest_put_down_to_the_array": 0.85, "with_the_array's_own_slowing": 0.81, "weight_kept_percent": 79, "on_the_dopant_percent": 1.1, "mostly_in_its_shell": "p", "on_the_replaced_atom_when_undoped_percent": 0.5}, "scattering_potential_for_holes_eV_ang3": 62.0}, "LAK, a meta-GGA made for gaps and bonding": {"k_mesh": "6×6×6, shifted off Γ", "spin": "It was started with a moment, and lost it.", "outcome": "Each dopant gives 1 free hole to the host's valence band, or 7.6×10²⁰ cm⁻³.", "undoped_gap_eV": 2.399, "gap_change_eV": -0.041, "conduction_edge": {"shift_eV": 0.05, "weight_kept_percent": 99, "on_the_dopant_percent": 0.4}, "valence_edge": {"shift_eV": 0.092, "weight_kept_percent": 89, "on_the_dopant_percent": 1.0, "split_between": [{"shift_eV": -0.39, "weight_percent": 10}, {"shift_eV": 0.092, "weight_percent": 89}]}, "free_holes": {"with_the_dopant": {"fermi_level_below_the_valence_edge_eV": 0.105, "fermi_level_below_the_conduction_edge_eV": 2.462, "optical_mass_in_electron_masses": 0.717, "unscreened_plasma_energy_eV": 1.21}, "undoped_in_a_uniform_background": {"gap_change_eV": 0.025, "fermi_level_below_the_valence_edge_eV": 0.128, "optical_mass_in_electron_masses": 0.663, "unscreened_plasma_energy_eV": 1.26}, "undoped_with_rigid_bands": {"fermi_level_below_the_valence_edge_eV": 0.129, "optical_mass_in_electron_masses": 0.66, "unscreened_plasma_energy_eV": 1.26, "states_at_the_fermi_level_per_eV_cm3": 8.6e+21}}, "band_at_the_fermi_surface": {"slope_over_the_undoped_band's": 0.92, "at_each_pair_of_k_points": [0.93, 0.93, 0.91, 0.91], "with_only_the_seven_nearest_put_down_to_the_array": 0.84, "with_the_array's_own_slowing": 0.79, "weight_kept_percent": 77, "on_the_dopant_percent": 1.4, "mostly_in_its_shell": "p", "on_the_replaced_atom_when_undoped_percent": 0.5}, "scattering_potential_for_holes_eV_ang3": 63.0}, "agreement": "The methods agree on the number of free carriers. At the undoped lattice the gap narrows in HSE06, r²SCAN, TASK and LAK. Against the rigid bands', the optical mass changes by no more than 8% in HSE06 and r²SCAN, and rises in TASK and LAK. That difference may be due to the correction for the array, rather than to the functionals."}, "run_times": ["PBEsol relaxation of a doped cell in VASP, 6 runs (64 atoms): 180 to 310 s each on 8 vCPUs (AMD EPYC).", "r²SCAN relaxation of a doped cell in VASP, 2 runs (64 atoms): 238 to 447 s each on 16 vCPUs (AMD EPYC, Intel Xeon).", "r²SCAN relaxation of a doped cell in VASP (64 atoms): 1,526 s on 32 vCPUs (Intel Xeon).", "r²SCAN bands of the doped cell in VASP (64 atoms): 499 s on 16 vCPUs (AMD EPYC).", "r²SCAN stress of the doped cell in VASP (64 atoms): 1,151 s on 16 vCPUs (AMD EPYC).", "r²SCAN stress of the undoped cell in VASP (64 atoms): 581 s on 16 vCPUs (Intel Xeon).", "r²SCAN bands of the doped cell in VASP (64 atoms): 621 s on 32 vCPUs (Intel Xeon).", "r²SCAN bands of the undoped cell in VASP (64 atoms): 629 s on 16 vCPUs (Intel Xeon).", "r²SCAN bands of the undoped cell with carriers in a uniform background in VASP (64 atoms): 701 s on 16 vCPUs (AMD EPYC).", "TASK bands of the doped cell in VASP (64 atoms): 889 s on 32 vCPUs (Intel Xeon).", "TASK bands of the undoped cell in VASP (64 atoms): 404 s on 16 vCPUs (AMD EPYC).", "TASK bands of the undoped cell with carriers in a uniform background in VASP (64 atoms): 674 s on 16 vCPUs (Intel Xeon).", "LAK bands of the doped cell in VASP (64 atoms): 704 s on 32 vCPUs (AMD EPYC).", "LAK bands of the undoped cell in VASP (64 atoms): 442 s on 16 vCPUs (Intel Xeon).", "LAK bands of the undoped cell with carriers in a uniform background in VASP (64 atoms): 518 s on 16 vCPUs (AMD EPYC).", "HSE06 bands of the doped cell in VASP (64 atoms): 1,080 s on 32 vCPUs (Intel Xeon).", "HSE06 bands of the undoped cell in VASP (64 atoms): 795 s on 32 vCPUs (Intel Xeon).", "HSE06 bands of the undoped cell with carriers in a uniform background in VASP (64 atoms): 1,124 s on 32 vCPUs (AMD EPYC)."]}